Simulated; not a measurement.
{"formula": "Mg2Pd4Cu2B", "space_group": "I4/mmm", "property": "orbital make-up of the electronic states", "method": {"name": "r²SCAN, with Löwdin's projections of the states", "program": "our DFT code", "known_error": "In our tests on 61 crystals, our DFT code and VASP agreed within 0.05 eV on a centre and 1 point on a share nine times in ten, but another choice of orbitals often changes a share by 10 to 60% of itself, and typically moves a centre by 0.1 eV, or by 0.3 for an early metal's d and 0.7 for a metal's p."}, "notes": ["Our DFT code projects the states on free atoms' orbitals, made orthogonal by Löwdin's method, and our own script averages over energy, so counts and shares are approximate.", "A shell's centre is the mean energy of the middle 80% of its filled states, over all its element's atoms, and its marks are the means around their 10% and 90% points. Its count includes its share of the bonds, so a formally empty shell has one too.", "Energies are from the Fermi level, and states are counted down to −12 eV, or −17 for B 2p. A shell may have gaps between its marks, so its centre is a mean and needn't be a level. Weight in a distant band can pull a mark far out, and the centre too.", "Densities of states are of both spins, and are converged to about 5%, except beside narrow peaks and in dips. Those at the Fermi level are averaged over about 0.1 eV, so beside a steep edge they take in its tail."], "caution": "Some of these results are doubtful; see the notes after them.", "structure": {"cell": {"a": 5.698, "c": 7.639}, "sites": [["Mg", "4d", 0, 0.5, 0.25], ["Pd", "8h", 0.2553, 0.2553, 0], ["Cu", "4e", 0, 0, 0.2659], ["B", "2a", 0, 0, 0]], "relaxed_in": "r²SCAN", "starting_structure": "a calculated one from the Alexandria database"}, "values": {"filled_shells": {"Pd 4d": {"electrons_per_atom": 9.4, "centre_eV": -3.65, "lower_mark_eV": -5.5, "upper_mark_eV": -2.0}, "Cu 3d": {"electrons_per_atom": 9.7, "centre_eV": -3.19, "lower_mark_eV": -4.6, "upper_mark_eV": -2.1}, "B 2p": {"electrons_per_atom": 2.6, "centre_eV": -5.04, "lower_mark_eV": -6.9, "upper_mark_eV": -1.0}}, "states_at_the_fermi_level_per_eV_per_atom": 0.32, "mean_states_per_eV_per_atom_in_ranges_from_the_fermi_level": {"−1.5 to 0 eV": 0.25, "−0.3 to 0 eV": 0.25, "0 to 0.3 eV": 0.39, "0 to 1.5 eV": 0.29}, "shares_at_the_fermi_level_percent": {"Pd 4d": 29, "B 2p": 18, "Cu 3d": 9, "the rest": 44}, "states_at_the_fermi_level_per_eV_per_atom_of_its_element": {"Pd 4d": 0.21, "Cu 3d": 0.12, "B 2p": 0.52}}, "ground_state": {"method": "r²SCAN", "program": "our DFT code", "energy_above_hull_meV_per_atom": 13, "magnetic_order": "none"}, "notes_on_the_results": {"notes": ["Within 1.5 eV of the Fermi level the density of states, per eV and atom and averaged over about 0.1 eV, is highest (0.46) at the lower end of that range. Within 1.5 eV of the Fermi level it is lowest (0.12) at −0.75 eV.", "The rest of the states lies in shells that aren't named, such as most elements' outer s, or in no orbital, as between the atoms. At the Fermi level it is so large that the named shells are a poor description. Most metals' empty p shells aren't projected on, so their neighbours' counts and shares take in part of that weight."]}, "run_times": {"this_property": ["Our DFT code, r²SCAN single point with density of states (9 atoms, 9×9×9 k-mesh, 16×16×16 k-mesh for the density of states): 16 s on 16 vCPUs (AMD EPYC)."]}}